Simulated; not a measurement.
{"formula": "Y5Ir4Ag", "space_group": "P4/mmm", "property": "orbital make-up of the electronic states", "method": {"name": "r²SCAN, with Löwdin's projections of the states", "program": "our DFT code", "known_error": "In our tests on 61 crystals, our DFT code and VASP agreed within 0.05 eV on a centre and 1 point on a share nine times in ten, but another choice of orbitals often changes a share by 10 to 60% of itself, and typically moves a centre by 0.1 eV, or by 0.3 for an early metal's d and 0.7 for a metal's p."}, "notes": ["Our DFT code projects the states on free atoms' orbitals, made orthogonal by Löwdin's method, and our own script averages over energy, so counts and shares are approximate.", "A shell's centre is the mean energy of the middle 80% of its filled states, over all its element's atoms, and its marks are the means around their 10% and 90% points. Its count includes its share of the bonds, so a formally empty shell has one too.", "Energies are from the Fermi level, and states are counted down to −12 eV, or −17 for Y 4d. A shell may have gaps between its marks, so its centre is a mean and needn't be a level. Weight in a distant band can pull a mark far out, and the centre too.", "Densities of states are of both spins, and are converged to about 5%, except beside narrow peaks and in dips. Those at the Fermi level are averaged over about 0.1 eV, so beside a steep edge they take in its tail.", "The rest of the states lies in shells that aren't named, such as most elements' outer s, or in no orbital, as between the atoms. Most metals' empty p shells aren't projected on, so their neighbours' counts and shares take in part of that weight.", "The d shell of Y is wide enough to take in part of the neighbours' states, so its weight in the filled states and at the Fermi level can be too high.", "These states are calculated without spin–orbit coupling, which would split Ir 5d."], "caution": "The crystal's structure or ground state is in some doubt; see the notes after the results.", "structure": {"cell": {"a": 3.415, "c": 17.773}, "sites": [["Y", "1a", 0, 0, 0], ["Y", "2g", 0, 0, 0.1927], ["Y", "2g", 0, 0, 0.3853], ["Ir", "2h", 0.5, 0.5, 0.097], ["Ir", "2h", 0.5, 0.5, 0.2926], ["Ag", "1d", 0.5, 0.5, 0.5]], "relaxed_in": "r²SCAN", "starting_structure": "a calculated one from the Alexandria database"}, "values": {"filled_shells": {"Y 4d": {"electrons_per_atom": 2.1, "centre_eV": -2.74, "lower_mark_eV": -4.6, "upper_mark_eV": -0.7}, "Ir 5d": {"electrons_per_atom": 8.1, "centre_eV": -2.6, "lower_mark_eV": -3.8, "upper_mark_eV": -1.5}, "Ag 4d": {"electrons_per_atom": 9.8, "centre_eV": -5.29, "lower_mark_eV": -5.6, "upper_mark_eV": -4.6}}, "states_at_the_fermi_level_per_eV_per_atom": 0.32, "mean_states_per_eV_per_atom_in_ranges_from_the_fermi_level": {"−1.5 to 0 eV": 0.44, "−0.3 to 0 eV": 0.4, "0 to 0.3 eV": 0.39, "0 to 1.5 eV": 0.62}, "shares_at_the_fermi_level_percent": {"Y 4d": 45, "Ir 5d": 27, "Ag 4d": 1, "the rest": 26}, "states_at_the_fermi_level_per_eV_per_atom_of_its_element": {"Y 4d": 0.29, "Ir 5d": 0.21, "Ag 4d": 0.041}}, "ground_state": {"method": "r²SCAN", "program": "our DFT code", "energy_above_hull_meV_per_atom": 6, "magnetic_order": "antiferromagnetic", "kind_of_order_is_decided_in_this_method": false}, "notes_on_the_results": {"notes": ["Within 1.5 eV of the Fermi level the density of states, per eV and atom and averaged over about 0.1 eV, is highest (0.81) at +1.20 eV. Within 1.5 eV of the Fermi level it is lowest (0.30) at −0.55 eV.", "The remaining notes are on the crystal's structure and ground state.", "The magnetic order is undecided, since the lowest states are too close to rank with confidence. DFT often gives a metal weak moments that the real one lacks, so this one's may not be real."]}, "run_times": {"this_property": ["Our DFT code, r²SCAN single point with density of states, 2 runs (10 atoms, 1,444-point k-mesh for the density of states, spin-polarised): 93 s (300 k-points) and 2.1 min (768 k-points) on 16 vCPUs (AMD EPYC)."]}}